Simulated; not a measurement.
{"formula": "Mn3GeN", "space_group": "Pm-3m", "property": "orbital make-up of the electronic states", "method": {"name": "r²SCAN, with Löwdin's projections of the states", "program": "our DFT code", "known_error": "In our tests on 61 crystals, our DFT code and VASP agreed within 0.05 eV on a centre and 1 point on a share nine times in ten, but another choice of orbitals often changes a share by 10 to 60% of itself, and typically moves a centre by 0.1 eV, or by 0.3 for an early metal's d and 0.7 for a metal's p."}, "notes": ["Our DFT code projects the states on free atoms' orbitals, made orthogonal by Löwdin's method, and our own script averages over energy, so counts and shares are approximate.", "A shell's centre is the mean energy of the middle 80% of its filled states, over all its element's atoms, and its marks are the means around their 10% and 90% points. Its count includes its share of the bonds, so a formally empty shell has one too.", "What a shell has below the lowest energy that is counted, as in the 2s bands of N, O and F, is left out, so its count can be short.", "Energies are from the Fermi level, and states are counted down to −12 eV, or −17 for Ge 4s. A shell may have gaps between its marks, so its centre is a mean and needn't be a level. Weight in a distant band can pull a mark far out, and the centre too.", "Densities of states are of both spins, and are converged to about 5%, except beside narrow peaks and in dips. Those at the Fermi level are averaged over about 0.1 eV, so beside a steep edge they take in its tail.", "The rest of the states lies in shells that aren't named, such as most elements' outer s, or in no orbital, as between the atoms. Most metals' empty p shells aren't projected on, so their neighbours' counts and shares take in part of that weight.", "The remaining notes are on the crystal's structure and ground state.", "r²SCAN can give a metal moments that are too large, or that the real one lacks, and can choose the wrong order.", "r²SCAN's large moments on Mn made several metals' volumes over 5% too large in our tests."], "caution": "The crystal's structure or ground state is in some doubt; see the notes after the results.", "values": {"filled_shells": {"Mn 3d": {"electrons_per_atom": 5.5, "centre_eV": -3.22, "lower_mark_eV": -5.9, "upper_mark_eV": -1.1}, "Ge 4s": {"electrons_per_atom": 1.6, "centre_eV": -9.25, "lower_mark_eV": -10.5, "upper_mark_eV": -3.3}, "Ge 4p": {"electrons_per_atom": 3.5, "centre_eV": -3.59, "lower_mark_eV": -6.2, "upper_mark_eV": -0.8}, "N 2p": {"electrons_per_atom": 4.4, "centre_eV": -6.11, "lower_mark_eV": -7.7, "upper_mark_eV": -2.4}}, "states_at_the_fermi_level_per_eV_per_atom": 0.43, "mean_states_per_eV_per_atom_in_ranges_from_the_fermi_level": {"−1.5 to 0 eV": 0.46, "−0.3 to 0 eV": 0.46, "0 to 0.3 eV": 0.5, "0 to 1.5 eV": 0.58}, "shares_at_the_fermi_level_percent": {"Mn 3d": 71, "Ge 4p": 14, "N 2p": 5, "Ge 4s": 1, "the rest": 9}, "states_at_the_fermi_level_per_eV_per_atom_of_its_element": {"Mn 3d": 0.5, "Ge 4s": 0.023, "Ge 4p": 0.3, "N 2p": 0.11}}, "structure": {"cell": {"a": 4.003}, "sites": [["Mn", "3c", 0, 0.5, 0.5], ["Ge", "1a", 0, 0, 0], ["N", "1b", 0.5, 0.5, 0.5]], "relaxed_in": "r²SCAN", "starting_structure": "a calculated one from the Open Quantum Materials Database"}, "ground_state": {"method": "r²SCAN", "program": "our DFT code", "energy_above_hull_meV_per_atom": 29, "magnetic_order": "ferrimagnetic"}, "notes_on_the_results": {"notes": ["Within 1.5 eV of the Fermi level the density of states, per eV and atom and averaged over about 0.1 eV, is highest (1.19) at the upper end of that range. Within 1.5 eV of the Fermi level it is lowest (0.39) at +0.50 eV.", "The remaining notes are on the crystal's structure and ground state.", "The crystal lies 29 meV per atom above another structure of this formula, one built by analogy with a form of V₃GeN, in space group Cmcm.", "A non-collinear magnetic order, of which none was calculated, is likely to be lower.", "In its magnetic order, a distortion strains the crystal by up to 0.9%, which is averaged out in the structure that is given."]}, "run_times": {"this_property": ["Our DFT code, r²SCAN single point with density of states (5 atoms, 9×9×9 k-mesh, 4,624-point k-mesh for the density of states, spin-polarised): 21 s on 16 vCPUs (Intel Xeon)."]}}